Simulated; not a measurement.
{"formula": "LiBa2B5O10", "space_group": "P2_1/m", "property": "orbital make-up of the electronic states", "method": {"name": "r²SCAN, with Löwdin's projections of the states", "program": "our DFT code", "known_error": "In our tests on 61 crystals, our DFT code and VASP agreed within 0.05 eV on a centre and 1 point on a share nine times in ten, but another choice of orbitals often changes a share by 10 to 60% of itself, and typically moves a centre by 0.1 eV, or by 0.3 for an early metal's d and 0.7 for a metal's p."}, "notes": ["Our DFT code projects the states on free atoms' orbitals, made orthogonal by Löwdin's method, and our own script averages over energy, so counts and shares are approximate.", "A shell's centre is the mean energy of the middle 80% of its filled states, over all its element's atoms, and its marks are the means around their 10% and 90% points. Its count includes its share of the bonds, so a formally empty shell has one too.", "What a shell has below the lowest energy that is counted, as in the 2s bands of N, O and F, is left out, so its count can be short.", "Energies are from the valence-band top, and states are counted down to −12 eV, or −17 for Ba 5p. A shell may have gaps between its marks, so its centre is a mean and needn't be a level. Weight in a distant band can pull a mark far out, and the centre too.", "The shares of the highest filled and the lowest empty state are means over any states that are degenerate with them. Those within 0.3 eV can differ, since a flatter band nearby can outweigh that state.", "The empty d shell of Ba is projected on for the shares, and not for the counts.", "The d shell of Ba is wide enough to take in part of the neighbours' states, so its weight in the filled states can be too high.", "These states are calculated without spin–orbit coupling, which would split Ba 5p.", "The remaining notes are on the crystal's structure and ground state.", "The gap in r²SCAN is typically 20 to 30% too narrow, by our tests."], "caution": "Some of these results are doubtful; see the notes after them.", "structure": {"cell": {"a": 4.416, "b": 14.581, "c": 6.719, "beta": 104.31}, "sites": [["Li", "2e", 0.0125, 0.25, 0.0229], ["Ba", "4f", 0.3338, 0.5885, 0.6966], ["B", "2e", 0.2334, 0.25, 0.4974], ["B", "4f", 0.0484, 0.5796, 0.1779], ["B", "4f", 0.44, 0.1637, 0.8239], ["O", "2e", 0.0529, 0.25, 0.3053], ["O", "2e", 0.3775, 0.25, 0.9167], ["O", "4f", 0.1715, 0.5131, 0.3096], ["O", "4f", 0.2201, 0.6454, 0.1052], ["O", "4f", 0.2779, 0.0868, 0.8973], ["O", "4f", 0.3319, 0.1678, 0.5974]], "relaxed_in": "r²SCAN", "starting_structure": "a calculated one from the Materials Project"}, "values": {"filled_shells": {"Ba 5p": {"electrons_per_atom": 5.9, "centre_eV": -10.24, "lower_mark_eV": -10.4, "upper_mark_eV": -9.2}, "B 2p": {"electrons_per_atom": 1.1, "centre_eV": -4.92, "lower_mark_eV": -7.4, "upper_mark_eV": -2.2}, "O 2p": {"electrons_per_atom": 5.0, "centre_eV": -2.73, "lower_mark_eV": -6.9, "upper_mark_eV": -0.5}}, "shares_within_0.3_eV_of_the_valence_band_top_percent": {"O 2p": 94, "Ba 5d": 2, "B 2p": 1, "the rest": 3}, "shares_within_0.3_eV_of_the_conduction_band_bottom_percent": {"Ba 5d": 36, "O 2p": 6, "B 2p": 4, "the rest": 54}, "shares_of_the_highest_filled_state_percent": {"O 2p": 96, "Ba 5d": 1, "the rest": 3}, "shares_of_the_lowest_empty_state_percent": {"Ba 5d": 22, "O 2p": 3, "B 2p": 2, "the rest": 73}}, "ground_state": {"method": "r²SCAN", "program": "our DFT code", "energy_above_hull_meV_per_atom": 0, "magnetic_order": "none"}, "notes_on_the_results": {"notes": ["The highest energy at which Ba 5p holds most of the states is −10.02 eV, and the next band begins 1.10 eV above that.", "The rest of the states lies in shells that aren't named, such as most elements' outer s, or in no orbital, as between the atoms. At the conduction-band bottom it is so large that the named shells are a poor description. Most metals' empty p shells aren't projected on, so their neighbours' counts and shares take in part of that weight."]}, "run_times": {"this_property": ["Our DFT code, r²SCAN single point with density of states, 2 runs (36 atoms, 72 k-points, 468-point k-mesh for the density of states): 74 to 76 s each on 16 vCPUs (AMD EPYC).", "Of these, the runs added for the analysis of the shells (methods run: r²SCAN) used 20 vCPU-minutes.", "Of these, the runs added for the analysis of the band edges (methods run: r²SCAN) used 20 vCPU-minutes.", "A calculation may also rest on runs that weren't added for it."]}}